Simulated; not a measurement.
{"formula": "CsNb4Br11", "space_group": "Pmma", "property": "spin–orbit splittings at the band edges", "method": {"name": "r²SCAN with spin–orbit coupling", "program": "dft", "known_error": "In our tests on 11 semiconductors with no atom heavier than tellurium, r²SCAN's split-off energies were typically 5% under the measured ones (in Carrier and Wei, arXiv:cond-mat/0403409), while its gaps are usually too narrow, and its spin splittings have had only one test against measurement (Sakano et al., arXiv:1205.3005)."}, "notes": ["The bands, and so the gap, were made self-consistent with spin–orbit coupling, with no atom moved.", "The crystal has an inversion, which with time reversal keeps every level twofold, so no band's spins are split.", "Coordinates of k are in the reciprocal axes of the conventional cell."], "caution": "The crystal's structure or ground state is in some doubt; see the notes after the results.", "values": {"r²SCAN_gap_without_the_coupling_eV": 0.48, "r²SCAN_gap_with_the_coupling_eV": 0.47, "valence_top_at": "Γ", "conduction_bottom_at": "zone-boundary point k = (0, 0, 0.5)", "valence_spin_splitting_meV": 0, "valence_spin_splitting_coefficient_α_eV_Å": 0, "conduction_spin_splitting_meV": 0, "conduction_spin_splitting_coefficient_α_eV_Å": 0}, "structure": {"cell": {"a": 16.961, "b": 7.289, "c": 7.014}, "sites": [["Cs", "2e", 0.25, 0, 0.4954], ["Nb", "4g", 0, 0.2934, 0], ["Nb", "4j", 0.1388, 0.5, 0.8787], ["Br", "2f", 0.25, 0.5, 0.584], ["Br", "4i", 0.0849, 0, 0.1379], ["Br", "4j", 0.0873, 0.5, 0.2224], ["Br", "4k", 0.25, 0.2623, 0.0137], ["Br", "8l", 0.0778, 0.245, 0.6777]], "relaxed_in": "r²SCAN+rVV10", "starting_structure": "a measured one from the Crystallography Open Database"}, "ground_state": {"method": "r²SCAN+rVV10", "program": "dft", "energy_above_hull_meV_per_atom": 0, "magnetic_order": "none"}, "notes_on_the_results": {"notes": ["Without the coupling, neither edge is a threefold level that lies clear of the other bands, so no split-off energy is given.", "The remaining notes are on the crystal's structure and ground state.", "In r²SCAN+rVV10, a gap as narrow as this crystal's is often half the real one, or less."]}, "run_times": {"this_property": ["r²SCAN single point (32 atoms, 12 k-points): 16 s on 4 vCPUs (AMD EPYC).", "r²SCAN single point (32 atoms, 60 k-points): 17 s on 16 vCPUs (AMD EPYC).", "r²SCAN single point with band energies, 2 runs (32 atoms, 36 k-points): 22 s (bands at 21 k-points) and 27 s (bands at 39 k-points) on 16 vCPUs (AMD EPYC).", "r²SCAN+SOC single point with band energies (32 atoms, 18 k-points, with a search for the band edges over many further k-points): 52 s on 16 vCPUs (AMD EPYC).", "Together these used 33 vCPU-minutes."]}}